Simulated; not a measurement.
{"formula": "C7H5AgN2", "space_group": "P2_1/c", "property": "effective masses", "method": {"name": "r²SCAN+rVV10 without spin–orbit coupling or phonons, as the bare bands' conductivity masses, averaged over each edge's carriers at 300 K", "program": "The DFT code and BoltzTraP2 26.3.1"}, "notes": ["A carrier's mass is the harmonic mean over directions.", "The distance to the next band is the least at one k-point, among the states within 0.1 eV of the edge.", "Coordinates of k are in the reciprocal axes of the conventional cell.", "The remaining notes are on the crystal's structure and ground state.", "The gap in r²SCAN+rVV10 is typically 20 to 30% too narrow, by our tests."], "caution": "Some of these results are doubtful; see the notes after them.", "structure": {"cell": {"a": 4.359, "b": 12.323, "c": 11.446, "beta": 105.09}, "sites": [["Ag", "4e", 0.1032, 0.2358, 0.0921], ["C", "4e", 0.0567, 0.014, 0.3374], ["C", "4e", 0.1092, 0.0358, 0.8755], ["C", "4e", 0.1212, 0.6168, 0.6492], ["C", "4e", 0.1375, 0.5297, 0.2804], ["C", "4e", 0.2879, 0.5664, 0.8625], ["C", "4e", 0.3209, 0.6312, 0.7666], ["C", "4e", 0.4415, 0.7507, 0.1475], ["N", "4e", 0.2013, 0.694, 0.575], ["N", "4e", 0.4755, 0.2158, 0.7373], ["H", "4e", 0.0212, 0.0651, 0.4102], ["H", "4e", 0.2606, 0.025, 0.9662], ["H", "4e", 0.3187, 0.5923, 0.2964], ["H", "4e", 0.4415, 0.578, 0.9528], ["H", "4e", 0.4399, 0.1838, 0.3835]], "relaxed_in": "r²SCAN+rVV10", "starting_structure": "a measured one from the Crystallography Open Database"}, "values": {"electron_mass_mₑ": 4.0, "electron_masses_by_direction_mₑ": {"along a": 2.6, "along b": 3.3, "normal to the ab plane": 18}, "electron_density_of_states_mass_mₑ": 5.6, "effective_density_of_conduction_states_at_300_K_per_cm3": 3.3e+20, "conduction_bottom_at": "near k = (0.01, 0, −0.36)", "distance_to_the_next_conduction_band_eV": 0.0, "hole_mass_mₑ": 1.9, "hole_masses_by_direction_mₑ": {"normal to the bc plane": 1.1, "along b": 1.8, "along c": 6.8}, "hole_density_of_states_mass_mₑ": 2.6, "effective_density_of_valence_states_at_300_K_per_cm3": 1e+20, "valence_top_at": "zone-boundary point k = (0.5, 0, 0)", "distance_to_the_next_valence_band_eV": 0.0}, "ground_state": {"method": "r²SCAN+rVV10", "program": "dft", "energy_above_hull_meV_per_atom": 209, "magnetic_order": "none"}, "notes_on_the_results": {"on_the_method": {"known_error": "We have no test on bands as narrow as its electrons', whose masses depend strongly on the functional, and whose real carriers often hop as small polarons, while in our tests the holes' masses of nine semiconductors were 13% off HSE06's."}}, "run_times": {"this_property": ["r²SCAN+rVV10 single point with band energies, 7 runs (60 atoms, 20 k-points): from 9 s (bands at 1 k-point) to 81 s (bands at 320 k-points) on 16 vCPUs (AMD EPYC), summing to 4.6 min.", "BoltzTraP2, band interpolation and Boltzmann transport (60 atoms, 8 bands, 600 irreducible k-points): 12 s on 4 vCPUs (AMD EPYC).", "Together these used 75 vCPU-minutes."]}}